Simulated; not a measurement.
{"material": "amorphous Y₀.₆Al₀.₄O₁.₅ on monolayer MoS₂", "family": "amorphous insulators on monolayer channels", "design": {"channel": "MoS2", "host": "Y", "guest": "Al", "share": 0.4, "nitrogen": 0}, "what": "one periodic stack of amorphous Y₀.₆Al₀.₄O₁.₅ and monolayer MoS₂, with two interfaces", "formula": "Al19Mo12Y29H8O76S24", "method": "A stack is periodic, with one perfect trigonal prismatic sheet of 12 formula units between the two faces of a film of the insulator. The film was melted and quenched alone by the learned potential PET-MAD, with every mass set to 25 u, and four hydrogens on each face, which extra anions balance (two H₂O in an oxide). Restraints kept it within 21 Å, the anions apart, and each hydrogen on an anion near its face. That potential, with D3's dispersion, laid the sheet on the film and set the stack's height. Then r²SCAN+rVV10 relaxed its atoms for up to about eight steps at Γ, and r²SCAN at one other k-point lined up the sheet and the film's middle by the potentials at their atoms. The insulator's edges are medians over 6 cells of the glass alone, which PET-MAD quenched and r²SCAN relaxed. They are from PBE0 with 1/ε∞ of exact exchange, in one snapshot of PET-MAD's zero-point and 300 K vibrations. The sheet is cut from the 2H crystal, as r²SCAN+rVV10 relaxes that. Its edges are the free sheet's in HSE06, each moved as spin–orbit coupling moves r²SCAN's. The code is our DFT code, but for the crystal, the spin–orbit shifts and the glass's ε∞, which are VASP's.", "check_against_measurements": {"summary": "This method failed its check, against 20 barriers for holes by photoemission on MoS₂ and WS₂ of one or more layers. A change of insulator was 1.31 eV off (root mean square), where 0.5 was allowed and predicting no change gives 1.28. The values were 1.0 eV off, and the worst, one each of TiO₂ and ZnO, 2.5 eV. Three changes of channel on silica were 0.95 eV off, against 0.57. Six conduction edges by internal photoemission were from 0.4 eV too low to 1.4 eV too high. These figures are from before hydrogen was tethered to the anions in the melt. The channel's gap, which the barrier for electrons subtracts, is unchecked, as are the density, the permittivity and the bonds.", "properties": {}}, "caveats": ["The barriers rest on the dipoles of the film's faces, which the potential and the assumed amount of hydrogen set, and the standard errors leave that out. The potential feels no long-range field, and nothing keeps a film unpolarised. So a stack's barriers are for the film's middle, between faces whose own can differ by 2 eV. An insulator that is grown on a sheet may meet it quite differently, and its screening of the sheet's gap isn't included.", "A stack has a gap if r²SCAN gives it over 0.3 eV at its one k-point. The others are averaged in, and the mean is unsound if they are the majority.", "By our own rule, a cell is partly crystallised if its cations' strongest Bragg peak is over half a perfect crystal's. Glassy ones have 0.15 to 0.4 of it, and some lie between.", "The hybrid's gaps of these glasses can miss those of real films by about 2 eV either way. Silica's is 9.9 eV against a measured 8.9 (Afanas'ev and Stesmans, 2000).", "The quick quench leaves defects in some films, such as molecules of water, or silicon with under four anions."], "this_stack": {"electron_barrier_ev": 3.39, "hole_barrier_ev": 0.726, "r2scan_gap_at_one_k_point_ev": 1.447}, "mean_of_all_stacks": {"electron_barrier_ev": 3.215, "hole_barrier_ev": 0.903, "percent_with_a_gap": 100.0}, "partly_crystallised": false, "strongest_bragg_peak_of_the_cations": 0.223, "closest_pair_across_without_hydrogen": {"atoms": "S–O", "angstrom": 2.81}, "hydrogens_on_no_anion": 0, "oxygens_with_two_or_more_hydrogens": 0, "quench_ps": 14.4, "structure_from_learned_potential": {"lattice_angstrom": [[11.0, 0.0, 0.0], [-5.5, 9.526, 0.0], [0.0, 0.0, 24.697]], "sites_fractional": [["Mo", 0.191, 0.671, 0.0566], ["S", 0.8567, 0.3377, 0.9929], ["S", 0.8558, 0.3385, 0.1188], ["Mo", 0.3575, 0.0035, 0.057], ["S", 0.0248, 0.6715, 0.9935], ["S", 0.0231, 0.6701, 0.1195], ["Mo", 0.1905, 0.1713, 0.0567], ["S", 0.8559, 0.8373, 0.9943], ["S", 0.8593, 0.839, 0.119], ["Mo", 0.3568, 0.5045, 0.0564], ["S", 0.0238, 0.1706, 0.9933], ["S", 0.0226, 0.1718, 0.1187], ["Mo", 0.5236, 0.8379, 0.0569], ["S", 0.1912, 0.5054, 0.9935], ["S", 0.191, 0.5049, 0.1191], ["Mo", 0.5228, 0.3377, 0.0555], ["S", 0.1932, 0.0063, 0.9945], ["S", 0.1906, 0.0044, 0.1198], ["Mo", 0.6896, 0.6702, 0.0569], ["S", 0.3556, 0.3377, 0.9932], ["S", 0.3571, 0.338, 0.1194], ["Mo", 0.8562, 0.0051, 0.0563], ["S", 0.5241, 0.6713, 0.9938], ["S", 0.5233, 0.6701, 0.1197], ["Mo", 0.6905, 0.1708, 0.0558], ["S", 0.357, 0.8376, 0.9938], ["S", 0.3565, 0.8368, 0.12], ["Mo", 0.8561, 0.5045, 0.0558], ["S", 0.5231, 0.1699, 0.9932], ["S", 0.5258, 0.1725, 0.1181], ["Mo", 0.0252, 0.8379, 0.0566], ["S", 0.6898, 0.5057, 0.9928], ["S", 0.6884, 0.5025, 0.1185], ["Mo", 0.0238, 0.3387, 0.0562], ["S", 0.6897, 0.0039, 0.9933], ["S", 0.6909, 0.0061, 0.1193], ["O", 0.3773, 0.9134, 0.3396], ["O", 0.6632, 0.7126, 0.3326], ["O", 0.6726, 0.6752, 0.846], ["O", 0.5581, 0.5369, 0.4967], ["Y", 0.9698, 0.2218, 0.6583], ["O", 0.1322, 0.8776, 0.7101], ["O", 0.4581, 0.786, 0.8718], ["Y", 0.0221, 0.7797, 0.4584], ["Al", 0.4106, 0.3367, 0.3434], ["Al", 0.1022, 0.5895, 0.6575], ["Y", 0.8655, 0.3622, 0.7868], ["O", 0.4021, 0.013, 0.6111], ["Al", 0.2229, 0.4821, 0.7641], ["Y", 0.2047, 0.4789, 0.2777], ["O", 0.6367, 0.7845, 0.5473], ["O", 0.1103, 0.3043, 0.3505], ["O", 0.3931, 0.4117, 0.573], ["O", 0.7846, 0.2369, 0.6119], ["O", 0.1661, 0.2048, 0.6285], ["O", 0.8222, 0.1905, 0.7248], ["O", 0.4222, 0.664, 0.2521], ["O", 0.9454, 0.0281, 0.6921], ["O", 0.2506, 0.9146, 0.8245], ["Y", 0.3611, 0.3245, 0.4829], ["O", 0.0967, 0.6033, 0.2736], ["Y", 0.0917, 0.0767, 0.385], ["Y", 0.7124, 0.8945, 0.4651], ["O", 0.3664, 0.4022, 0.3984], ["O", 0.3933, 0.8892, 0.7307], ["Y", 0.1592, 0.7196, 0.7703], ["O", 0.2215, 0.7606, 0.6326], ["Y", 0.0822, 0.0834, 0.5556], ["Y", 0.3027, 0.4505, 0.6467], ["O", 0.2837, 0.597, 0.3554], ["O", 0.0349, 0.9253, 0.8964], ["O", 0.6536, 0.0305, 0.5198], ["Al", 0.9519, 0.708, 0.5783], ["O", 0.4619, 0.2175, 0.447], ["Al", 0.0032, 0.2574, 0.4562], ["O", 0.307, 0.1387, 0.5452], ["Y", 0.1442, 0.7684, 0.3328], ["Y", 0.4738, 0.856, 0.5683], ["O", 0.9813, 0.8212, 0.3078], ["O", 0.102, 0.4433, 0.6243], ["Al", 0.5009, 0.601, 0.5557], ["Y", 0.6119, 0.1164, 0.6864], ["Al", 0.6149, 0.3014, 0.4077], ["O", 0.8443, 0.6724, 0.5215], ["Al", 0.8414, 0.8202, 0.3479], ["O", 0.0561, 0.0322, 0.792], ["O", 0.8798, 0.756, 0.63], ["O", 0.9656, 0.7433, 0.8066], ["O", 0.6293, 0.1552, 0.3884], ["O", 0.9556, 0.2783, 0.5228], ["Al", 0.289, 0.2079, 0.2584], ["Y", 0.6101, 0.6061, 0.2548], ["O", 0.0984, 0.5029, 0.8021], ["O", 0.8518, 0.1785, 0.832], ["Al", 0.8017, 0.1491, 0.554], ["O", 0.8058, 0.4787, 0.86], ["O", 0.7259, 0.7863, 0.72], ["O", 0.6482, 0.9965, 0.2999], ["Y", 0.445, 0.2631, 0.6148], ["O", 0.879, 0.0558, 0.5852], ["O", 0.4054, 0.3594, 0.6909], ["Y", 0.1296, 0.5077, 0.5344], ["O", 0.9878, 0.6367, 0.3897], ["O", 0.5342, 0.8561, 0.4224], ["O", 0.6045, 0.8773, 0.79], ["Y", 0.8925, 0.7222, 0.7147], ["O", 0.4043, 0.5849, 0.7869], ["Y", 0.4753, 0.9788, 0.8131], ["O", 0.1205, 0.1651, 0.4724], ["O", 0.3535, 0.6286, 0.5485], ["Y", 0.8426, 0.1707, 0.3465], ["O", 0.3377, 0.8896, 0.5087], ["O", 0.4124, 0.1578, 0.2358], ["O", 0.6554, 0.3392, 0.6676], ["O", 0.5999, 0.1885, 0.7774], ["Y", 0.4997, 0.7962, 0.3382], ["O", 0.1314, 0.1372, 0.2266], ["Y", 0.5479, 0.3448, 0.7424], ["O", 0.2788, 0.1598, 0.3279], ["O", 0.0939, 0.8763, 0.5532], ["O", 0.0248, 0.5878, 0.4887], ["Y", 0.8426, 0.0064, 0.7697], ["O", 0.9346, 0.346, 0.4134], ["Al", 0.0891, 0.9191, 0.8313], ["O", 0.7745, 0.2889, 0.2912], ["Y", 0.4972, 0.7513, 0.7119], ["O", 0.5123, 0.6481, 0.6349], ["O", 0.1881, 0.9379, 0.4106], ["O", 0.3869, 0.3956, 0.2764], ["Al", 0.2318, 0.446, 0.3936], ["O", 0.7726, 0.5736, 0.232], ["O", 0.0207, 0.3536, 0.2261], ["O", 0.2527, 0.6004, 0.7075], ["Al", 0.2946, 0.9226, 0.6751], ["O", 0.6594, 0.3926, 0.5624], ["Y", 0.8892, 0.4656, 0.2423], ["Al", 0.7763, 0.3951, 0.6114], ["O", 0.8817, 0.0915, 0.4273], ["Y", 0.4224, 0.9903, 0.4285], ["O", 0.7448, 0.4408, 0.4476], ["O", 0.1525, 0.3221, 0.7285], ["O", 0.8834, 0.8466, 0.4173], ["O", 0.1798, 0.4203, 0.4617], ["O", 0.7271, 0.84, 0.2274], ["Y", 0.7487, 0.85, 0.63], ["Al", 0.5421, 0.7142, 0.8291], ["O", 0.6001, 0.9307, 0.6509], ["Al", 0.7878, 0.6165, 0.8281], ["O", 0.741, 0.5236, 0.7657], ["Y", 0.5525, 0.1292, 0.3019], ["O", 0.5714, 0.3456, 0.3447], ["O", 0.9455, 0.552, 0.6044], ["Al", 0.2836, 0.9697, 0.5545], ["O", 0.9902, 0.5735, 0.7132], ["Al", 0.6997, 0.509, 0.5063], ["Al", 0.9255, 0.4905, 0.4316], ["Y", 0.9552, 0.9404, 0.2425], ["O", 0.9103, 0.002, 0.3237], ["Y", 0.1728, 0.1198, 0.7144], ["O", 0.3796, 0.1149, 0.6962], ["H", 0.0047, 0.2658, 0.2115], ["H", 0.4316, 0.7243, 0.2222], ["H", 0.4336, 0.1602, 0.1978], ["H", 0.6945, 0.8953, 0.248], ["H", 0.8958, 0.189, 0.8667], ["H", 0.8195, 0.4724, 0.8981], ["H", 0.0275, 0.8527, 0.9199], ["H", 0.4027, 0.7415, 0.9034]]}, "structure_after_r2scan": {"lattice_angstrom": [[11.0, 0.0, 0.0], [-5.5, 9.526, 0.0], [0.0, 0.0, 24.697]], "sites_fractional": [["Mo", 0.1979, 0.6769, 0.054], ["S", 0.8644, 0.344, 0.99], ["S", 0.8634, 0.3448, 0.1166], ["Mo", 0.3645, 0.0102, 0.0547], ["S", 0.0315, 0.678, 0.9906], ["S", 0.03, 0.676, 0.1172], ["Mo", 0.1973, 0.1769, 0.0543], ["S", 0.8626, 0.8432, 0.9919], ["S", 0.8667, 0.8447, 0.1177], ["Mo", 0.3643, 0.5105, 0.0539], ["S", 0.0308, 0.1766, 0.9905], ["S", 0.0306, 0.1785, 0.1168], ["Mo", 0.5315, 0.8439, 0.0546], ["S", 0.1984, 0.5111, 0.9904], ["S", 0.1982, 0.5107, 0.1171], ["Mo", 0.5307, 0.3441, 0.0528], ["S", 0.2005, 0.0122, 0.9917], ["S", 0.198, 0.0107, 0.1177], ["Mo", 0.6975, 0.6767, 0.0547], ["S", 0.3628, 0.3434, 0.9904], ["S", 0.3646, 0.3436, 0.1173], ["Mo", 0.8642, 0.011, 0.0542], ["S", 0.5317, 0.6776, 0.9912], ["S", 0.5305, 0.6759, 0.1177], ["Mo", 0.6981, 0.177, 0.0533], ["S", 0.3647, 0.8441, 0.9914], ["S", 0.364, 0.843, 0.118], ["Mo", 0.8628, 0.5108, 0.0532], ["S", 0.5303, 0.1758, 0.9901], ["S", 0.5331, 0.1788, 0.1161], ["Mo", 0.0321, 0.8447, 0.054], ["S", 0.6968, 0.512, 0.9899], ["S", 0.6957, 0.5084, 0.1164], ["Mo", 0.0313, 0.3447, 0.0537], ["S", 0.6973, 0.0093, 0.9906], ["S", 0.6981, 0.0116, 0.1175], ["O", 0.3777, 0.913, 0.3408], ["O", 0.6645, 0.712, 0.3345], ["O", 0.6703, 0.6734, 0.8476], ["O", 0.5554, 0.5358, 0.4974], ["Y", 0.9669, 0.2206, 0.6584], ["O", 0.129, 0.8764, 0.7117], ["O", 0.451, 0.7807, 0.8713], ["Y", 0.0242, 0.7803, 0.4605], ["Al", 0.4036, 0.3282, 0.3441], ["Al", 0.0976, 0.5865, 0.6584], ["Y", 0.8658, 0.3647, 0.7848], ["O", 0.3999, 0.0101, 0.6122], ["Al", 0.2211, 0.4801, 0.7651], ["Y", 0.2051, 0.4805, 0.2795], ["O", 0.6353, 0.7837, 0.5485], ["O", 0.1071, 0.3057, 0.3496], ["O", 0.3908, 0.41, 0.5741], ["O", 0.7794, 0.2341, 0.6126], ["O", 0.1635, 0.2031, 0.6293], ["O", 0.8192, 0.1892, 0.7247], ["O", 0.4248, 0.659, 0.2525], ["O", 0.9419, 0.0258, 0.6921], ["O", 0.2477, 0.911, 0.8255], ["Y", 0.3589, 0.3204, 0.4854], ["O", 0.0984, 0.6056, 0.2757], ["Y", 0.0914, 0.079, 0.389], ["Y", 0.714, 0.8939, 0.4674], ["O", 0.3557, 0.3881, 0.3997], ["O", 0.3912, 0.8874, 0.7316], ["Y", 0.1583, 0.7178, 0.7706], ["O", 0.216, 0.7585, 0.6348], ["Y", 0.0791, 0.0792, 0.5576], ["Y", 0.3003, 0.449, 0.6478], ["O", 0.2899, 0.5948, 0.3565], ["O", 0.0358, 0.922, 0.8974], ["O", 0.6509, 0.0295, 0.5199], ["Al", 0.9483, 0.7058, 0.5795], ["O", 0.4596, 0.2142, 0.4471], ["Al", 0.9985, 0.259, 0.4581], ["O", 0.3041, 0.1355, 0.5463], ["Y", 0.1431, 0.7738, 0.334], ["Y", 0.4734, 0.8559, 0.5692], ["O", 0.9726, 0.8143, 0.3063], ["O", 0.0989, 0.4416, 0.6254], ["Al", 0.4994, 0.5997, 0.557], ["Y", 0.6082, 0.1143, 0.6867], ["Al", 0.6126, 0.3008, 0.4081], ["O", 0.8427, 0.6725, 0.5222], ["Al", 0.8418, 0.8188, 0.3502], ["O", 0.0537, 0.0309, 0.7929], ["O", 0.8766, 0.7533, 0.6312], ["O", 0.9627, 0.7404, 0.8079], ["O", 0.6284, 0.1554, 0.3882], ["O", 0.9502, 0.2813, 0.5239], ["Al", 0.2863, 0.2052, 0.2578], ["Y", 0.6084, 0.5971, 0.2591], ["O", 0.0979, 0.5027, 0.8034], ["O", 0.8544, 0.182, 0.8314], ["Al", 0.7982, 0.1487, 0.5545], ["O", 0.803, 0.4758, 0.8602], ["O", 0.7237, 0.7853, 0.7212], ["O", 0.647, 0.994, 0.2996], ["Y", 0.4413, 0.2607, 0.6161], ["O", 0.876, 0.0548, 0.5846], ["O", 0.4005, 0.3556, 0.692], ["Y", 0.1288, 0.509, 0.5357], ["O", 0.9883, 0.6379, 0.3905], ["O", 0.5395, 0.8592, 0.4225], ["O", 0.6038, 0.8773, 0.7912], ["Y", 0.8894, 0.7215, 0.716], ["O", 0.4028, 0.582, 0.7876], ["Y", 0.4733, 0.9783, 0.8133], ["O", 0.1185, 0.165, 0.4752], ["O", 0.3525, 0.6286, 0.5496], ["Y", 0.8381, 0.1679, 0.3491], ["O", 0.3346, 0.8874, 0.5093], ["O", 0.4118, 0.1569, 0.2356], ["O", 0.652, 0.3379, 0.6682], ["O", 0.5968, 0.1868, 0.7774], ["Y", 0.4998, 0.7952, 0.3396], ["O", 0.1308, 0.1359, 0.2238], ["Y", 0.5443, 0.3427, 0.7433], ["O", 0.2716, 0.1532, 0.3268], ["O", 0.0919, 0.8727, 0.5546], ["O", 0.023, 0.587, 0.4894], ["Y", 0.8411, 0.008, 0.7699], ["O", 0.9286, 0.3442, 0.4142], ["Al", 0.0868, 0.9165, 0.831], ["O", 0.7756, 0.2857, 0.2915], ["Y", 0.4959, 0.7499, 0.7125], ["O", 0.5117, 0.6459, 0.6358], ["O", 0.1864, 0.9381, 0.4105], ["O", 0.3835, 0.3915, 0.2771], ["Al", 0.2288, 0.4421, 0.3944], ["O", 0.7614, 0.5569, 0.229], ["O", 0.0274, 0.3629, 0.2219], ["O", 0.2509, 0.5987, 0.7087], ["Al", 0.2913, 0.9209, 0.6764], ["O", 0.6561, 0.3919, 0.5628], ["Y", 0.8904, 0.4646, 0.2452], ["Al", 0.772, 0.3927, 0.6117], ["O", 0.8823, 0.0919, 0.4291], ["Y", 0.4234, 0.9896, 0.4299], ["O", 0.7425, 0.441, 0.4478], ["O", 0.1481, 0.3203, 0.7289], ["O", 0.8868, 0.8486, 0.419], ["O", 0.1749, 0.4196, 0.462], ["O", 0.7228, 0.8301, 0.2263], ["Y", 0.7472, 0.8496, 0.6312], ["Al", 0.5403, 0.7128, 0.8293], ["O", 0.5981, 0.9287, 0.6518], ["Al", 0.7843, 0.6137, 0.8287], ["O", 0.7379, 0.5221, 0.7662], ["Y", 0.5508, 0.1257, 0.3024], ["O", 0.5673, 0.3436, 0.345], ["O", 0.9413, 0.5492, 0.6054], ["Al", 0.2812, 0.9671, 0.5557], ["O", 0.9858, 0.5677, 0.7148], ["Al", 0.6979, 0.5092, 0.5067], ["Al", 0.9233, 0.4909, 0.4325], ["Y", 0.9504, 0.9457, 0.2462], ["O", 0.9089, 0.0012, 0.3263], ["Y", 0.1701, 0.1188, 0.7149], ["O", 0.3764, 0.1127, 0.6971], ["H", 0.0113, 0.2723, 0.2103], ["H", 0.4415, 0.7255, 0.2241], ["H", 0.4422, 0.1706, 0.1983], ["H", 0.6855, 0.883, 0.2455], ["H", 0.9049, 0.1956, 0.8648], ["H", 0.8246, 0.4724, 0.8976], ["H", 0.0253, 0.8425, 0.9175], ["H", 0.3795, 0.7252, 0.8973]]}, "definitions": "The barrier for holes is the channel's valence edge less the insulator's, and that for electrons is the insulator's conduction edge less the channel's. By our own rule, the glass's valence edge passes over one filled level for every 20 anions, which in oxides usually puts it 0.2 to 0.7 eV under the highest, and with nitrogen can put it further. Its conduction edge passes over up to as many empty levels that are spread over fewer than ten atoms.", "run_times": ["r²SCAN and HSE06 on the channel in our DFT code, 2 runs (3 to 12 atoms): 8 to 30 s each on 16 vCPUs (AMD EPYC, Intel Xeon).", "melt, quench and vibrations of the glass with PET-MAD, 6 runs (105 atoms): 1,989 to 2,184 s each on 4 vCPUs (AMD EPYC).", "r²SCAN relaxation of the glass in our DFT code, 6 runs (105 atoms): 94 to 702 s each on 16 vCPUs (AMD EPYC, Intel Xeon).", "levels of the glass in our DFT code, once with HSE06 and twice with dielectric-dependent PBE0, 6 runs (105 atoms): 182 to 399 s each on 16 vCPUs (AMD EPYC, Intel Xeon).", "melt and quench of the film with PET-MAD, 16 runs (132 atoms): 897 to 2,936 s each on 4 vCPUs (AMD EPYC, Intel Xeon).", "relaxation of the sheet on the film with PET-MAD and D3, 16 runs (168 atoms): 402 to 1,343 s each on 4 vCPUs (AMD EPYC).", "r²SCAN+rVV10 relaxation of the stack in our DFT code, 16 runs (168 atoms): 68 to 180 s each on 16 vCPUs (AMD EPYC, Intel Xeon)."]}